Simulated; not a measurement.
{"formula": "P", "space_group": "Cmce", "property": "orbital make-up of the electronic states", "method": {"name": "r²SCAN+rVV10, with Löwdin's projections of the states", "program": "our DFT code", "known_error": "In our tests on 61 crystals, our DFT code and VASP agreed within 0.05 eV on a centre and 1 point on a share nine times in ten, but another choice of orbitals often changes a share by 10 to 60% of itself, and typically moves a centre by 0.1 eV, or by 0.3 for an early metal's d and 0.7 for a metal's p."}, "notes": ["Our DFT code projects the states on free atoms' orbitals, made orthogonal by Löwdin's method, and our own script averages over energy, so counts and shares are approximate.", "A shell's centre is the mean energy of the middle 80% of its filled states, over all its element's atoms, and its marks are the means around their 10% and 90% points. Its count includes its share of the bonds, so a formally empty shell has one too.", "Energies are from the Fermi level, and states are counted down to −17 eV. A shell may have gaps between its marks, so its centre is a mean and needn't be a level. Weight in a distant band can pull a mark far out, and the centre too.", "Densities of states are of both spins, and are converged to about 5%, except beside narrow peaks and in dips. Those at the Fermi level are averaged over about 0.1 eV, so beside a steep edge they take in its tail.", "The rest of the states lies in shells that aren't named, such as most elements' outer s, or in no orbital, as between the atoms."], "caution": "The crystal's structure or ground state is in some doubt; see the notes after the results.", "values": {"filled_shells": {"P 3p": {"electrons_per_atom": 3.3, "centre_eV": -5.14, "lower_mark_eV": -11.5, "upper_mark_eV": -2.0}}, "states_at_the_fermi_level_per_eV_per_atom": 0.004, "mean_states_per_eV_per_atom_in_ranges_from_the_fermi_level": {"−1.5 to 0 eV": 0.094, "−0.3 to 0 eV": 0.008, "0 to 0.3 eV": 0.017, "0 to 1.5 eV": 0.31}, "shares_at_the_fermi_level_percent": {"P 3p": 81, "the rest": 19}, "states_at_the_fermi_level_per_eV_per_atom_of_its_element": {"P 3p": 0.003}}, "structure": {"cell": {"a": 3.302, "b": 10.695, "c": 4.467}, "sites": [["P", "8f", 0, 0.0991, 0.0851]], "relaxed_in": "r²SCAN+rVV10", "starting_structure": "a measured one from the Crystallography Open Database"}, "ground_state": {"method": "r²SCAN+rVV10", "program": "our DFT code", "energy_above_hull_meV_per_atom": 0, "magnetic_order": "none"}, "notes_on_the_results": {"notes": ["Within 1.5 eV of the Fermi level the density of states, per eV and atom and averaged over about 0.1 eV, is highest (0.64) at the upper end of that range. Within 1.5 eV of the Fermi level it is lowest (0.003) at −0.05 eV.", "The remaining notes are on the crystal's structure and ground state.", "The ground state's bands, in r²SCAN+rVV10, touch or overlap only slightly, and that functional can close a real gap."]}, "run_times": {"this_property": ["Our DFT code, r²SCAN+rVV10 single point with density of states (4 atoms, 968 k-points, 6,615-point k-mesh for the density of states): 9 s on 16 vCPUs (AMD EPYC)."]}}